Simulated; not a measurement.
{"formula": "Rb3Li2F5", "space_group": "I4/mmm", "property": "spin–orbit splittings at the band edges", "method": {"name": "r²SCAN with spin–orbit coupling", "program": "dft", "known_error": "In our tests on 11 semiconductors with no atom heavier than tellurium, r²SCAN's split-off energies were typically 5% under the measured ones (in Carrier and Wei, arXiv:cond-mat/0403409), while its gaps are usually too narrow, and its spin splittings have had only one test against measurement (Sakano et al., arXiv:1205.3005)."}, "notes": ["The bands, and so the gap, were made self-consistent with spin–orbit coupling, with no atom moved.", "The crystal has an inversion, which with time reversal keeps every level twofold, so no band's spins are split.", "Coordinates of k are in the reciprocal axes of the conventional cell.", "The remaining notes are on the crystal's structure and ground state.", "The gap of a halide in r²SCAN is typically 25 to 35% too narrow, by our tests."], "structure": {"cell": {"a": 3.912, "c": 21.05}, "sites": [["Rb", "2a", 0, 0, 0], ["Rb", "4e", 0, 0, 0.3644], ["Li", "4e", 0, 0, 0.2226], ["F", "2b", 0, 0, 0.5], ["F", "4d", 0, 0.5, 0.25], ["F", "4e", 0, 0, 0.1339]], "relaxed_in": "r²SCAN", "starting_structure": "a calculated one from the Open Quantum Materials Database"}, "values": {"r²SCAN_gap_without_the_coupling_eV": 6.96, "r²SCAN_gap_with_the_coupling_eV": 6.95, "valence_top_at": "near k = (0.5, 0.5, 0.08)", "conduction_bottom_at": "Γ", "valence_spin_splitting_meV": 0, "valence_spin_splitting_coefficient_α_eV_Å": 0, "conduction_spin_splitting_meV": 0, "conduction_spin_splitting_coefficient_α_eV_Å": 0}, "ground_state": {"method": "r²SCAN", "program": "dft", "energy_above_hull_meV_per_atom": 11, "magnetic_order": "none"}, "notes_on_the_results": {"notes": ["Without the coupling, neither edge is a threefold level that lies clear of the other bands, so no split-off energy is given.", "The remaining notes are on the crystal's structure and ground state.", "The crystal's relaxation began in space group Fmm2 with 10 atoms in the primitive cell, and ended within 0.03 Å of the higher symmetry of space group I4/mmm."]}, "run_times": {"this_property": ["r²SCAN+SOC single point with band energies (10 atoms, 64 k-points, with a search for the band edges over many further k-points): 40 s on 16 vCPUs (Intel Xeon)."]}}